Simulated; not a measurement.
{"formula": "CdAlAsSe", "space_group": "R3m", "property": "point defect", "of": {"defect": "As vacancy"}, "method": {"name": "DD-RSH-CAM supercell at one k-point, with the atoms held where r²SCAN+rVV10 left them after a search in PBEsol, and corrected for its size", "program": "VASP 6.6.1, with our DFT code for the band gap and the permittivities, and pydefect 0.10.1 for the correction", "known_error": "Seven anion vacancies' levels were 0.2 eV from measured ones on average."}, "notes": ["Charges from +3 to −3 were calculated, in a supercell of 48 atoms whose images lie 11.0 Å apart. There, at one mean-value k-point, away from Γ, VASP relaxed 22 defect structures with PBEsol, and then, with r²SCAN+rVV10, the best at each charge that the defect held. A relaxation stops, often at its first step in the second functional, once it is predicted to gain under 4 meV more in the first or 8 meV in the second, and that gain is counted. One that runs out of steps may have up to 50 meV left. The size correction (after Kumagai and Oba) uses a static permittivity of 10.0 to 10.5 by axis.", "The remaining notes are on the crystal's structure and ground state.", "The gap in r²SCAN+rVV10 is typically 20 to 30% too narrow, by our tests."], "caution": "Some of these results are doubtful; see the notes after them.", "structure": {"cell": {"a": 4.104, "c": 20.663}, "sites": [["Cd", "3a", 0, 0, 0], ["Al", "3a", 0, 0, 0.4935], ["As", "3a", 0, 0, 0.1254], ["Se", "3a", 0, 0, 0.6105]], "relaxed_in": "r²SCAN+rVV10", "starting_structure": "a calculated one, made by putting other elements into a structure from the Materials Project or the Crystallography Open Database and relaxing it with the learned potential PET-OMat"}, "values": {"host_band_gap_eV": 2.34, "stable_charges": [3, 1, 0, -1, -2], "further_charges_may_be_stable": true, "transition_levels": [{"charges": "+3/+1", "above_valence_band_eV": 0.73, "below_conduction_band_eV": 1.61}, {"charges": "+1/0", "above_valence_band_eV": 1.44, "below_conduction_band_eV": 0.9}, {"charges": "0/-1", "above_valence_band_eV": 1.75, "below_conduction_band_eV": 0.59}, {"charges": "-1/-2", "above_valence_band_eV": 2.02, "below_conduction_band_eV": 0.32}]}, "ground_state": {"method": "r²SCAN+rVV10", "program": "our DFT code", "energy_above_hull_meV_per_atom": 11, "magnetic_order": "none"}, "notes_on_the_results": {"notes": ["VASP then ran DD-RSH-CAM on seven of the defect's structures and on the perfect cell, with the atoms held. Those are the states that were stable in r²SCAN or might become so, and the hybrid hasn't tested any other charge. The valence-band top is the perfect cell's highest level, moved by r²SCAN's step from its k-point to the true top, and the gap of 2.3 eV is DD-RSH-CAM's by our DFT code. DD-RSH-CAM's share of exact exchange falls from 100% at short range to 14% at long range, which is the inverse of the crystal's electronic permittivity, and is half way between at 0.4 Å.", "As the Fermi level rises through the gap, the defect's charge goes from +3 to +1, then 0, then −1, then −2. (+3/+1) lies 0.73 eV above the valence-band top and 1.61 eV below the conduction-band bottom. It takes more than one electron at once (negative U), and there the charge +2 lies 0.35 eV higher. (+1/0) lies 1.44 eV above the valence-band top and 0.90 eV below the conduction-band bottom. (0/−1) lies 1.75 eV above the valence-band top and 0.59 eV below the conduction-band bottom. (−1/−2) lies 2.02 eV above the valence-band top and 0.32 eV below the conduction-band bottom.", "Counting from the valence-band top, the study from r²SCAN+rVV10's energies, in HSE06's gap of 2.0 eV, has (+3/+1) at 0.35 eV; (+1/0) at 1.13 eV; (0/−1) at 1.46 eV; (−1/−2) at 1.75 eV. That puts (+3/+1) 1.66 eV, (+1/0) 0.88 eV, (0/−1) 0.55 eV and (−1/−2) 0.26 eV below HSE06's conduction-band bottom.", "At a charge of +3, its 3 nearest Al (at first 2.48 Å away) move about 0.65 Å outwards, and its nearest Cd (at first 2.59 Å away) moves about 0.8 Å outwards. At a charge of +1, one Cd atom nearby moves 1.0 Å towards the site, and then has 3 Se at 2.82 to 3.09 Å and 1 Al at 2.86 Å. At a charge of 0, with one unpaired electron and 56% of the atoms' spin on two Al and one Cd, one Cd atom nearby moves 1.5 Å towards the site, and then has 2 Al at 2.87 Å and 3 Se at 3.08 to 3.37 Å. At a charge of −1, one Cd atom nearby moves 2.2 Å, into the empty site, and then has 3 Al at 2.60 to 2.97 Å. At a charge of −2, with one unpaired electron and 46% of the atoms' spin on one Al and one Cd, one Cd atom nearby moves 2.3 Å, into the empty site, and then has 3 Al at 2.58 to 2.69 Å.", "At a charge of −1 and −2 it has in effect become Cd on As's site beside a vacancy of Cd. No barrier to that change was calculated, so a plain vacancy may persist, with other levels. Only the nearest neighbours are listed, so longer bonds may be left out.", "The study in r²SCAN has these doubts, which the hybrid hasn't tested. With the Fermi level at the valence-band top, Se on As's site and a distant vacancy of Se together cost 1.7 eV less, so there this vacancy may turn into such a pair."]}, "run_times": {"this_property": ["Our DFT code, r²SCAN DFPT permittivity and Born charges with their ground state (4 atoms, 196 k-points, 9×9×9 k-mesh for the density and further k-points of its own for the field's response): 51 s on 4 vCPUs (AMD EPYC).", "Our DFT code, RPA@r²SCAN dielectric matrix at one q-point with its ground state (4 atoms, 4 k-points, 902 empty bands, 150 eV screening cutoff): 7 s on 16 vCPUs (AMD EPYC).", "Our DFT code, DD-RSH-CAM single point (4 atoms, 108 k-points): 17 s on 16 vCPUs (AMD EPYC).", "Our DFT code, r²SCAN single point, 2 runs (4 atoms): 6 s (108 k-points) and 7 s (400 k-points) on 4 vCPUs (Intel Xeon 6975P-C).", "Our DFT code, r²SCAN single point with band energies, 3 runs (4 atoms): from 4 s (108 k-points, bands at 3 k-points) to 10 s (108 k-points, bands at 68 k-points) on 4 vCPUs, summing to 21 s.", "Our DFT code, HSE06 single point (4 atoms, 108 k-points): 13 s on 16 vCPUs (AMD EPYC).", "Our DFT code, r²SCAN DFPT Γ-point phonons, permittivity and Born charges with their ground state (4 atoms, 196 k-points, 9×9×9 k-mesh for the density and further k-points of its own for the field's response): 78 s on 4 vCPUs (AMD EPYC).", "pydefect, finite-size charge corrections, 31 runs: 2 to 3 s each on 4 vCPUs, summing to 73 s.", "Its runs, timed or not, include those on the perfect crystal, and the semilocal search for the defect's structures."]}}